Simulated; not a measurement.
{"formula": "Sr4Al5Si6", "space_group": "Cmc2_1", "property": "Bader charges", "method": {"name": "r²SCAN, with Bader's analysis of the density", "program": "our DFT code", "known_error": "In our tests on over 100 crystals, our DFT code's and VASP's mean charges of an element differed by 0.01 e in the median, and by about 0.3 e at most, in perchlorates, where our DFT code's match a calculation with all the electrons."}, "notes": ["Sites are numbered by element in the order of the structure's list, and are given only where an element's atoms differ by 0.05 e or more.", "A Bader charge is not an oxidation state: in a salt it's usually smaller, and in an alloy it also counts how the atoms share the space.", "Our own script averages the atoms' charges, and gives any maximum of the density on a bond between two like atoms of a non-metal or metalloid to those atoms.", "Electrons between the atoms, as in an electride, count as an atom's unless the density has a maximum there."], "values": {"mean_charges_e": {"Sr": 1.34, "Al": 1.41, "Si": -2.07}, "charges_of_unlike_sites_e": {"Sr1": 1.35, "Sr2": 1.27, "Sr3": 1.36, "Sr4": 1.36, "Al1": 1.66, "Al2": 1.41, "Al3": 1.56, "Al4": 1.44, "Al5": 0.97, "Si1": -2.1, "Si2": -2.44, "Si3": -2.49, "Si4": -2.28, "Si5": -1.54, "Si6": -1.53}, "mean_basin_volumes_Å3": {"Sr": 19.0, "Al": 11.8, "Si": 35.1}}, "structure": {"cell": {"a": 4.401, "b": 19.433, "c": 16.178}, "sites": [["Sr", "4a", 0, 0.007, 0], ["Sr", "4a", 0, 0.0232, 0.2597], ["Sr", "4a", 0, 0.1741, 0.8107], ["Sr", "4a", 0, 0.1772, 0.4443], ["Al", "4a", 0, 0.1424, 0.1272], ["Al", "4a", 0, 0.2908, 0.1276], ["Al", "4a", 0, 0.3528, 0.7609], ["Al", "4a", 0, 0.3578, 0.4891], ["Al", "4a", 0, 0.4269, 0.1802], ["Si", "4a", 0, 0.1245, 0.6252], ["Si", "4a", 0, 0.2116, 0.9996], ["Si", "4a", 0, 0.2146, 0.2545], ["Si", "4a", 0, 0.4292, 0.6275], ["Si", "4a", 0, 0.4349, 0.8867], ["Si", "4a", 0, 0.4429, 0.3574]], "relaxed_in": "r²SCAN", "starting_structure": "a calculated one from the Alexandria database"}, "ground_state": {"method": "r²SCAN", "program": "our DFT code", "energy_above_hull_meV_per_atom": 87, "magnetic_order": "none"}, "run_times": {"this_property": ["Our DFT code, r²SCAN single point with Bader charges (30 atoms, 160 k-points): 36 s on 16 vCPUs (AMD EPYC)."]}}